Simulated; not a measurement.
{"formula": "Fe2Pt", "space_group": "I4_1/amd", "property": "plasma frequency and Fermi velocity", "method": {"name": "r²SCAN", "program": "The DFT code and BoltzTraP2 26.3.1", "known_error": "In our tests on 28 metals, its plasma frequencies missed the measured ones by 13% in the median and were mostly too high, most of all in the magnets Fe and FeSn, at 1.7 and 2.6 times the measured."}, "notes": ["BoltzTraP2 interpolated the bands from 335 irreducible k-points. The sums over the Fermi surface are at 300 K, without spin–orbit coupling. The plasma frequency is Drude's, unscreened. All electrons are taken to have one mean free path λ, which isn't calculated. Correlations that make electrons heavier are left out.", "These are the figures of the magnetic order that is given, and can change much with that order.", "The remaining notes are on the crystal's structure and ground state.", "r²SCAN puts the magnetic metals Cr, Fe and Co too low in energy beside many of their compounds, so one that has been made can seem unstable, most of all where that element is among its competing phases.", "r²SCAN can give a metal moments that are too large, or that the real one lacks, and can choose the wrong order."], "values": {"plasma_frequency_eV": 5.18, "rms_fermi_velocity_1e5_m_per_s": 4.63, "resistivity_times_mean_free_path_1e-16_ohm_m2": 11.8, "lowest_plasma_frequency_eV": 4.44, "highest_plasma_frequency_eV": 5.51, "resistivity_times_mean_free_path_along_best_axis_1e-16_ohm_m2": 9.94, "resistivity_times_mean_free_path_along_worst_axis_1e-16_ohm_m2": 19.0, "spin_polarisation_of_current_percent": 52}, "structure": {"origin_choice": 2, "cell": {"a": 3.714, "c": 23.268}, "sites": [["Fe", "8e", 0, 0.25, 0.1241], ["Fe", "8e", 0, 0.25, 0.7903], ["Pt", "8e", 0, 0.25, 0.2937]], "relaxed_in": "r²SCAN", "starting_structure": "a calculated one from the Alexandria database"}, "ground_state": {"method": "r²SCAN", "program": "dft", "energy_above_hull_meV_per_atom": 34, "magnetic_order": "ferromagnetic"}, "notes_on_the_results": {"notes": ["The plasma frequency is 5.51 eV in the ab plane and 4.44 along c, with a root mean square of 5.18.", "The resistivity times λ is 9.94 × 10⁻¹⁶ Ω m² in the ab plane and 19.0 along c, with a harmonic mean of 11.8.", "The mean plasma frequency is 4.51 eV for the majority spin and 2.55 eV for the minority spin, which add in squares. In these sums the two spins have 0.13 and 0.51 states per eV and atom, with root-mean-square velocities of 9.06 and 2.55 × 10⁵ m/s. With one relaxation time, the current's spin polarisation is 52%, in favour of the majority spin."]}, "run_times": {"this_property": ["r²SCAN single point with band energies, 8 runs (12 atoms, 675 k-points, spin-polarised): from 22 s (bands at 63 k-points) to 38 s (bands at 160 k-points) on 16 vCPUs (AMD EPYC), summing to 4.4 min.", "BoltzTraP2, band interpolation and Boltzmann transport, 3 runs (12 atoms): from 42 s (21 bands, 132 irreducible k-points) to 45 s (24 bands, 63 irreducible k-points) on 4 vCPUs (AMD EPYC), summing to 2.2 min.", "Together these used 79 vCPU-minutes."]}}